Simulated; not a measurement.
{"formula": "NaIn(PO4)F", "space_group": "C2/c", "property": "Bader charges", "method": {"name": "r²SCAN, with Bader's analysis of the density", "program": "our DFT code", "known_error": "In our tests on over 100 crystals, our DFT code's and VASP's mean charges of an element differed by 0.01 e in the median, and by about 0.3 e at most, in perchlorates, where our DFT code's match a calculation with all the electrons."}, "notes": ["A Bader charge is not an oxidation state: in a salt it's usually smaller, and in an alloy it also counts how the atoms share the space.", "Our own script averages the atoms' charges, and gives any maximum of the density on a bond between two like atoms of a non-metal or metalloid to those atoms.", "The remaining notes are on the crystal's structure and ground state.", "The gap in r²SCAN is typically 20 to 30% too narrow, by our tests."], "values": {"mean_charges_e": {"Na": 0.9, "In": 2.15, "P": 3.88, "O": -1.54, "F": -0.78}, "mean_basin_volumes_Å3": {"Na": 8.7, "In": 11.1, "P": 2.8, "O": 16.2, "F": 13.3}}, "structure": {"cell": {"a": 6.716, "b": 8.675, "c": 7.629, "beta": 115.12}, "sites": [["Na", "4e", 0, 0.3464, 0.25], ["In", "4a", 0, 0, 0], ["P", "4e", 0, 0.6857, 0.25], ["O", "8f", 0.1127, 0.2124, 0.6515], ["O", "8f", 0.1699, 0.4213, 0.9015], ["F", "4e", 0, 0.098, 0.25]], "relaxed_in": "r²SCAN", "starting_structure": "a calculated one from the Open Quantum Materials Database"}, "ground_state": {"method": "r²SCAN", "program": "our DFT code", "energy_above_hull_meV_per_atom": 0, "magnetic_order": "none"}, "run_times": {"this_property": ["Our DFT code, r²SCAN single point with Bader charges (16 atoms, 189 k-points): 7 s on 16 vCPUs (Intel Xeon)."]}}